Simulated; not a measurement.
{"series": "C atoms through sheets with a six-atom hole (one ring)", "what_changes": "the sheet", "about": "These values are gathered from the members' own records, and the series may have further members that aren't given here. A pair of members is compared in the methods that have both. The methods disagree on it if two put it in opposite orders, each by more than any stated margin, and it's otherwise too close to tell if one is within that margin. Signs are counted likewise. A percentage is null where the mean size is within the margin. Agreement between methods doesn't show that they're right.", "quantities": [{"quantity": "the barrier for one neutral atom to pass through, from where it lands on the upper face (0 where it falls into the opening; a low one can hide a deep trap, as it leaves out the energy to get away), in eV", "methods_and_checks": ["Plane-wave PAW DFT in VASP 6.6.1, on a neutral, free-standing sheet. r²SCAN+rVV10 (in TaS₂ and NbS₂, rev-vdW-DF2) relaxed the minima and paths, which the learned potential PET-MAD-S 1.6 proposed, and the other functionals are single points at its structures. Energies are static, with no zero-point terms. This kind missed its only measured barrier: r²SCAN+rVV10 gives 4.2 eV for H through flat graphene, four times the 1.0 eV that one lab infers for it (Sun et al., arXiv:1912.09220), perhaps of another process. H's binding to graphene is within 3% of a value inferred from its lifetime on graphite, and Si's bond in graphene's vacancy within 4% of its imaged length. Six of seven observed sites or moments are right. The exception is H on h-BN, which is seen on B in a thin film, and here rests unbonded. Nothing is checked for the chalcogenides, or for a barrier at a defect. The search can miss a lower path or minimum. Two random cases that were searched again, harder and from another seed, gave the same within 1 meV, which is too few to say how often. The cell's size is still untested for atoms. The other functionals are at the main one's lattice constant, so part of their spread is strain. In graphene and h-BN, RPBE gains about 0.8 eV for each Å by which the sheet's bonds lengthen in all, which can be most of a low barrier, and rev-vdW-DF2 a third of that. "], "members": [{"member": "graphene", "note": "From above the atom relaxes as far as it does from below, so no barrier was found on the way in. What holds it back is the depth of its minimum. In r²SCAN+rVV10 the opening holds the atom 6.9 eV more tightly than the perfect sheet's face does, so getting away costs more than passing. The guest is one of the sheet's own elements, so it can fill an empty site, or change places with one of the sheet's atoms. Only its own passage was searched, and such an exchange may be far easier, so no rate is given.", "r²SCAN+rVV10": 0.0}, {"member": "monolayer h-BN", "note": "From above the atom relaxes as far as it does from below, so no barrier was found on the way in. What holds it back is the depth of its minimum. In r²SCAN+rVV10 the opening holds the atom 5.2 eV more tightly than the perfect sheet's face does, so getting away costs more than passing.", "r²SCAN+rVV10": 0.0}]}, {"quantity": "the atom's binding energy in the deepest minimum that was found at the opening with the sheet's atoms in their places, from the free atom (positive where it binds), in eV", "methods_and_checks": ["Plane-wave PAW DFT in VASP 6.6.1, on a neutral, free-standing sheet. r²SCAN+rVV10 (in TaS₂ and NbS₂, rev-vdW-DF2) relaxed the minima and paths, which the learned potential PET-MAD-S 1.6 proposed, and the other functionals are single points at its structures. Energies are static, with no zero-point terms. This kind missed its only measured barrier: r²SCAN+rVV10 gives 4.2 eV for H through flat graphene, four times the 1.0 eV that one lab infers for it (Sun et al., arXiv:1912.09220), perhaps of another process. H's binding to graphene is within 3% of a value inferred from its lifetime on graphite, and Si's bond in graphene's vacancy within 4% of its imaged length. Six of seven observed sites or moments are right. The exception is H on h-BN, which is seen on B in a thin film, and here rests unbonded. Nothing is checked for the chalcogenides, or for a barrier at a defect. The search can miss a lower path or minimum. Two random cases that were searched again, harder and from another seed, gave the same within 1 meV, which is too few to say how often. The cell's size is still untested for atoms. The other functionals are at the main one's lattice constant, so part of their spread is strain. In graphene and h-BN, RPBE gains about 0.8 eV for each Å by which the sheet's bonds lengthen in all, which can be most of a low barrier, and rev-vdW-DF2 a third of that. "], "members": [{"member": "graphene", "r²SCAN+rVV10": 7.95, "HSE06+D3(BJ)": 8.1, "rev-vdW-DF2": 8.31, "RPBE+D3(0)": 8.05}, {"member": "monolayer h-BN", "r²SCAN+rVV10": 6.29, "HSE06+D3(BJ)": 6.32, "rev-vdW-DF2": 6.36, "RPBE+D3(0)": 6.15}], "agreement": {"margin": 0.1, "all methods": {"on_each_member's_sign": {"agree": 2, "disagree": 0}, "on_each_pair's_order": {"agree": 1, "disagree": 0}}, "HSE06+D3(BJ) against r²SCAN+rVV10": {"on_each_member's_sign": {"agree": 2, "disagree": 0}, "on_each_pair's_order": {"agree": 1, "disagree": 0}, "mean_difference": 0.09, "mean_absolute_difference_as_percent_of_the_mean_size": 1.3, "mean_absolute_difference_in_changes_between_members_as_percent_of_their_mean_size": 7.2}, "rev-vdW-DF2 against r²SCAN+rVV10": {"on_each_member's_sign": {"agree": 2, "disagree": 0}, "on_each_pair's_order": {"agree": 1, "disagree": 0}, "mean_difference": 0.215, "mean_absolute_difference_as_percent_of_the_mean_size": 3.0, "mean_absolute_difference_in_changes_between_members_as_percent_of_their_mean_size": 17.5}, "RPBE+D3(0) against r²SCAN+rVV10": {"on_each_member's_sign": {"agree": 2, "disagree": 0}, "on_each_pair's_order": {"agree": 1, "disagree": 0}, "mean_difference": -0.02, "mean_absolute_difference_as_percent_of_the_mean_size": 1.7, "mean_absolute_difference_in_changes_between_members_as_percent_of_their_mean_size": 14.5}}}]}